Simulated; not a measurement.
{"formula": "BaSr3Ti4O12", "space_group": "I4mm", "property": "core-level binding energy in X-ray photoemission", "of": {"line": "Ba 3d5/2"}, "method": {"name": "HSE06 without the valence electrons' spin–orbit coupling, with a core electron taken out of one atom in a supercell of 80 atoms, and the valence electrons relaxed (ΔSCF)", "program": "dft", "known_error": "In our tests without moments, this calculation in HSE06 put 15 measured lines of elements past Ti too low by 0.4 to 2.8 eV, and in our runs it put the 3d lines of Ba and Cs about 5 eV below estimates that add r²SCAN's shift to the metal's measured line, so only differences between one element's crystals should be set against measurements."}, "notes": ["The hole leaves the supercell charged. The DFT code adds 0.38 eV for its periodic images, with the electrons' permittivity of 5.3 to 5.6 that it gives in r²SCAN.", "Counted from the valence band's top, an energy tells as much of that top as of the atom's charge, and a spectrum that is counted from the Fermi level would lie higher.", "The energies are the calculation's own, with no measured line to set their scale. In the supercell, the DFT code's search for a lower state of the electrons was off. Satellites, vibrations and surfaces are left out.", "The remaining notes are on the crystal's structure and ground state.", "The gap in r²SCAN is typically 20 to 30% too narrow, by our tests."], "structure": {"cell": {"a": 7.844, "c": 7.927}, "sites": [["Ba", "2a", 0, 0, 0.0004], ["Sr", "2a", 0, 0, 0.4955], ["Sr", "4b", 0, 0.5, 0.4962], ["Ti", "8c", 0.2497, 0.2497, 0.744], ["O", "8c", 0.2472, 0.2472, 0.5089], ["O", "8d", 0.2512, 0, 0.2589], ["O", "8d", 0.2527, 0, 0.7565]], "relaxed_in": "r²SCAN", "starting_structure": "an ordered model of a disordered alloy, made by putting other elements into a structure from the Materials Project or the Crystallography Open Database and relaxing it with the learned potential PET-OMat"}, "values": {"binding_energy_from_the_valence_band_top_eV": 772.35, "counted_from": "the valence band's top"}, "ground_state": {"method": "r²SCAN", "program": "dft", "energy_above_hull_meV_per_atom": 5, "magnetic_order": "none"}, "notes_on_the_results": {"notes": ["The same calculation in plain r²SCAN gives 775.99 eV. Part of that difference is the core's own, and alike in all of the element's crystals."]}, "run_times": {"this_property": ["HSE06 single point (20 atoms, 32 k-points): 24 s on 16 vCPUs (AMD EPYC).", "r²SCAN DFPT permittivity and Born charges with their ground state (20 atoms, 72 k-points, further k-points of its own for the field's response): 19 s on 16 vCPUs (AMD EPYC).", "pydefect, image-charge correction: 3 s on 4 vCPUs (AMD EPYC).", "HSE06 ΔSCF core-level binding energy from a ground state and a spin-polarised core-hole run (80 atoms, 2×2×2 k-mesh): 14 min on 32 vCPUs (AMD EPYC).", "r²SCAN single point (20 atoms, 32 k-points): 9 s on 4 vCPUs (AMD EPYC).", "r²SCAN ΔSCF core-level binding energy from a ground state and a spin-polarised core-hole run (80 atoms, 2×2×2 k-mesh): 63 s on 16 vCPUs (AMD EPYC).", "Together these used 7.8 vCPU-hours."]}}